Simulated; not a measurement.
{"series": "Knocking atoms off bare monoclinic HfO₂(-111), then modified (O replaced by 2 Cl: 1 in the cell, or 0.8 per nm²), along the normal", "what_changes": "the kicked atoms", "about": "These values are gathered from the members' own records, and the series may have further members that aren't given here. A pair of members is compared in the methods that have both. The methods disagree on it if two put it in opposite orders, each by more than any stated margin, and it's otherwise too close to tell if one is within that margin. Signs are counted likewise. A percentage is null where the mean size is within the margin. Agreement between methods doesn't show that they're right.", "quantities": [{"quantity": "the least kick that takes it off, in eV", "methods_and_checks": ["Molecular dynamics in r²SCAN in VASP, on few k-points, with each threshold found to within 3%. Where surfaces are compared, each has one site, chosen for its few bonds to the host, and beside a foreign atom if any is. It needn't be the easiest site. A group's atoms all get the same velocity, and the threshold for a recoil of just one of them could be quite different. A sample was searched again in other functionals. Three thresholds in r²SCAN were checked against electron-beam damage. A threshold's largest part is the energy to free an atom, which was checked by 24 elements' cohesive energies, without zero-point or spin–orbit terms. In r²SCAN those are a mean of 0.36 eV (6%) off, and the differences between elements 0.51 eV (25%), of which 94% have the right sign. The three thresholds meet the marks that were set beforehand, and those differences miss theirs, of 20%. Neither check has a surface of this sort, so it's unchecked."], "members": [{"member": "Cl from atom 107, with 2 bonds to Hf", "note": "Its own record lists doubts.", "r²SCAN": 6.4}, {"member": "Hf from atom 96, with 7 bonds to Cl and O", "note": "HfCl₂O leaves. Its own record lists doubts.", "r²SCAN": 24.9}, {"member": "HfCl from atom 82, with 7 bonds to Hf and O", "note": "HfClO₂ leaves. Its own record lists doubts.", "r²SCAN": 19.3, "PBEsol": 18.4, "RPBE": 16.3}, {"member": "HfCl from atom 96, with 7 bonds to Cl, Hf and O", "note": "HfCl₂O leaves. Its own record lists doubts.", "r²SCAN": 18.6}, {"member": "HfCl₂ from atom 96, with 8 bonds to Hf and O", "note": "HfCl₂O leaves. Its own record lists doubts.", "r²SCAN": 16.7, "PBEsol": 15.8, "RPBE": 14.0}], "agreement": {"margin": 0.3, "all methods": {"on_each_member's_sign": {"agree": 2, "disagree": 0}, "on_each_pair's_order": {"agree": 1, "disagree": 0}}, "PBEsol against r²SCAN": {"on_each_member's_sign": {"agree": 2, "disagree": 0}, "on_each_pair's_order": {"agree": 1, "disagree": 0}, "mean_difference": -0.9, "mean_absolute_difference_as_percent_of_the_mean_size": 5.0, "mean_absolute_difference_in_changes_between_members_as_percent_of_their_mean_size": 0.0}, "RPBE against r²SCAN": {"on_each_member's_sign": {"agree": 2, "disagree": 0}, "on_each_pair's_order": {"agree": 1, "disagree": 0}, "mean_difference": -2.85, "mean_absolute_difference_as_percent_of_the_mean_size": 15.8, "mean_absolute_difference_in_changes_between_members_as_percent_of_their_mean_size": 11.5}}}, {"quantity": "the frozen removal energy, in eV", "methods_and_checks": ["In VASP, on few k-points. The energy to take the kicked atoms far away with every atom frozen, theirs and the slab's, as single points on the r²SCAN structure. The slab and the free atoms are each neutral, and each the lowest that a few starting spins led to. The other methods start from r²SCAN's electronic states, and only rVV10 has long-range dispersion. Nothing relaxes, so it's more than a desorption energy. It can't be measured."], "members": [{"member": "Cl from atom 107, with 2 bonds to Hf", "note": "Its own record lists doubts.", "r²SCAN": 5.69, "r²SCAN+rVV10": 5.83, "PBEsol": 5.81, "RPBE": 5.15, "HSE06": 5.59}, {"member": "Hf from atom 96, with 7 bonds to Cl and O", "note": "Its own record lists doubts.", "r²SCAN": 24.65, "r²SCAN+rVV10": 24.98, "PBEsol": 24.59, "RPBE": 22.16, "HSE06": 24.84}, {"member": "HfCl from atom 82, with 7 bonds to Hf and O", "note": "Its own record lists doubts.", "r²SCAN": 21.7, "r²SCAN+rVV10": 22.2, "PBEsol": 21.51, "RPBE": 18.88, "HSE06": 21.67}, {"member": "HfCl from atom 96, with 7 bonds to Cl, Hf and O", "note": "Its own record lists doubts.", "r²SCAN": 21.43, "r²SCAN+rVV10": 21.9, "PBEsol": 21.07, "RPBE": 18.68, "HSE06": 21.5}, {"member": "HfCl₂ from atom 96, with 8 bonds to Hf and O", "note": "Its own record lists doubts.", "r²SCAN": 19.65, "r²SCAN+rVV10": 20.25, "PBEsol": 19.29, "RPBE": 16.59, "HSE06": 19.68}], "agreement": {"margin": 0.1, "all methods": {"on_each_member's_sign": {"agree": 5, "disagree": 0}, "on_each_pair's_order": {"agree": 10, "disagree": 0}}, "r²SCAN+rVV10 against r²SCAN": {"on_each_member's_sign": {"agree": 5, "disagree": 0}, "on_each_pair's_order": {"agree": 10, "disagree": 0}, "mean_difference": 0.408, "mean_absolute_difference_as_percent_of_the_mean_size": 2.2, "mean_absolute_difference_in_changes_between_members_as_percent_of_their_mean_size": 2.7}, "PBEsol against r²SCAN": {"on_each_member's_sign": {"agree": 5, "disagree": 0}, "on_each_pair's_order": {"agree": 10, "disagree": 0}, "mean_difference": -0.17, "mean_absolute_difference_as_percent_of_the_mean_size": 1.2, "mean_absolute_difference_in_changes_between_members_as_percent_of_their_mean_size": 3.2}, "RPBE against r²SCAN": {"on_each_member's_sign": {"agree": 5, "disagree": 0}, "on_each_pair's_order": {"agree": 10, "disagree": 0}, "mean_difference": -2.33, "mean_absolute_difference_as_percent_of_the_mean_size": 12.5, "mean_absolute_difference_in_changes_between_members_as_percent_of_their_mean_size": 13.4}, "HSE06 against r²SCAN": {"on_each_member's_sign": {"agree": 5, "disagree": 0}, "on_each_pair's_order": {"agree": 10, "disagree": 0}, "mean_difference": 0.032, "mean_absolute_difference_as_percent_of_the_mean_size": 0.5, "mean_absolute_difference_in_changes_between_members_as_percent_of_their_mean_size": 1.7}}}]}